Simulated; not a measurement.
{"step": "IrF6* → IrF5* + F*", "covered_by": "H*, 8 in the cell, or 7.8 a nm²", "face": "IrAl(110)", "about": "Part of a network of reactions for the thermal atomic layer deposition of IrAl on itself. The slab was cut from the crystal at rev-vdW-DF2's lattice (a = 3.006 Å), and is 6.5 Å thick, with its lowest 50% of atoms held and Al and Ir outermost. In rev-vdW-DF2 it had the lowest surface energy, by only 1 to 3%, of 8 endings of 5 low-index faces that aren't polar, each in its smallest cell, at chemical potentials midway between those of the film's equilibria with its two neighbouring solids. In rev-vdW-DF2's tests of this slab with Cl, CO and an adatom, a finer k-mesh than the energies' moved an energy of adsorption by up to 0.04 eV (2.2%), a wider cell (where the site was the same) by 0.02 eV (1.0%), and more held layers by 0.08 eV (4.1%), where the percentages are of those energies' mean size.", "method": "Plane-wave PAW DFT in our DFT code. rev-vdW-DF2 made the structures and vibrations, from starts that learned potentials proposed, and r²SCAN+rVV10, optB88-vdW and RPBE are single points on those structures. optB88-vdW is close kin to rev-vdW-DF2, so their agreement shows little. RPBE has no dispersion, so it binds large fragments too weakly, to the slab and to each other. A star marks what is adsorbed. Energies are electronic, with no zero-point energy unless they say so. PET-MAD ran with D3 dispersion. The slab is Al32Ir32, with its lowest 32 atoms held, in a cell of 1.02 nm² by 25 Å, with a dipole correction. Its k-mesh is 2×2 shifted for structures and 3×3 for energies, which are extrapolated from a Gaussian smearing of 0.2 eV. Each energy had a search for lower electronic states. rev-vdW-DF2's also tested for a magnet, and the other methods have spin only where it found one. In a bond or a structure the slab's atoms are marked (s) and the layer's (l), and z is from the slab's highest atom under the layer alone. Atoms count as bonded within 1.22 times the sum of their covalent radii plus 0.1 Å, and hollows of different stacking aren't told apart. Wavenumbers are with the slab held still, so by the reduced mass the stretch of a bond to one of its atoms is too low, by up to about half where that atom is much the lighter. The layer is held still too, so the stretch of a heavy atom's bond to one of its light atoms can be several times too low. The layer's copies are spectators, and whatever the equation names is added to them. Every structure has that same count, which stay whole on the slab but are arranged anew, and its energy is taken against the layer alone, as its own search arranged it, which needn't be the lowest way. What is added can squeeze the spectators into the rest of a small cell, which can cost more than on a wide face at this coverage. Only a metal atom that is added, bare or in a complex, may bond to spectators, and not if one of its ligands is their like. Any other bond to one counts as another species, and so as another step. Whether such a layer would form, or last at a process's temperature, isn't tested here. Each reactant and product is at its lowest found, in a cell of its own with the whole layer. But IrF6* was sought by landing the free molecule, so a lower form may lie behind a barrier. A path may pass through such a form, and the values still count from the given one.", "the_layer_alone_in_rev-vdW-DF2": {"copies_by_their_bonds": {"H to 1 Ir": 8}}, "search": "The learned potential PET-MAD began 18 scans and 40 guesses with the bonds half made, tried tops in 64 further arrangements of the spectators, and refined the lowest. DFT tried 3 of its lowest paths, and a lower one may exist. Moves between sites, of the spectators too, are taken to be faster than the step.", "known_errors": ["Against 15 barriers of small molecules on Ru, Rh, Ir and NiAl, derived from measurements (three are those of functionals that match molecular beams, one of them RPBE), the mean absolute error was 0.41 eV (46% of the mean size) in rev-vdW-DF2, 0.50 (55%) in r²SCAN+rVV10, 0.35 (39%) in optB88-vdW and 0.16 (18%) in RPBE. On average rev-vdW-DF2 put the 7 from the gas 0.56 eV (77%) too low, the 5 splittings on the surface 0.29 eV (31%) too low and the 3 recombinations 0.28 eV (22%) too high. In rev-vdW-DF2, 29 differences between them of over 0.2 eV (0.87 on average) were 58% off, and 86% had the right sign. So rev-vdW-DF2 missed our pass mark (0.2 eV and 25%, with differences under 50% off and 85% right in sign). RPBE met it. Trends between faces are barely tested. No measured case had a halogen, a precursor or a large ligand, or was on Mo or a silicide.", "In all 26 whole reactions that were checked against tabulated enthalpies (of metal halides, carbonyls and RuO₄), all four methods put the way from the gaseous precursor to the film too far uphill, by a mean 1.6 to 1.9 eV a molecule (47% to 57% of the mean size). Their spread doesn't show this error, and how it's shared among the steps is unknown.", "That check is of clean faces. Among spectators only two values were checked, water's binding among O on Ru and CO's barrier to burning among O on Rh (with 0.44 of a layer, against the measured 0.5), and the mean absolute error was 0.18 eV (20% of the mean size) in rev-vdW-DF2, 0.33 (37%) in r²SCAN+rVV10, 0.18 (21%) in optB88-vdW and 0.27 (30%) in RPBE. These are too few for a pass.", "A lower arrangement may exist. A fragment that is no step's reactant has seldom had such a start.", "Of 161 random states and tops on covered faces, a search twice as long from another seed found one lower by over 0.1 eV for 29 (18%), by 1.12 eV at most, and only a higher one for 25. It found one for 1 of the 2 that had none.", "In 14 random cases with no spin in the narrower cells, VASP's r²SCAN+rVV10 gave the saddles' heights over their two ends within 0.008 eV of this program's on average (1.0% of their mean size), and 0.04 eV at worst."], "outcome": "The top is a saddle that was converged on DFT's forces, with a negative curvature along its mode. DFT relaxations from its two sides gave the structures before and after it. Those could stop at 0.05 eV/Å, so either may be a shelf and no true minimum.", "top_above_the_reactants_eV": {"covered": {"rev-vdW-DF2": 0.0, "r²SCAN+rVV10": 0.01, "optB88-vdW": 0.0, "RPBE": 0.0, "range": "0.01 eV, of values near zero (0.01 eV without RPBE)"}}, "top_above_the_free_molecule_eV": {"covered": {"rev-vdW-DF2": -4.27, "r²SCAN+rVV10": -4.52, "optB88-vdW": -4.69, "RPBE": -2.7, "range": "1.99 eV, 49% of their mean size (0.42 eV without RPBE)", "signs": "agree"}, "clean": {"rev-vdW-DF2": -4.17, "r²SCAN+rVV10": -4.51, "optB88-vdW": -4.67, "RPBE": -2.59}}, "rise_of_the_top_from_the_clean_face_eV": {"rev-vdW-DF2": -0.1, "r²SCAN+rVV10": -0.01, "optB88-vdW": -0.02, "RPBE": -0.11, "range": "0.10 eV, of values near zero (0.09 eV without RPBE)", "signs": "too near zero to tell"}, "entrance": "PET-MAD pressed the molecule through the layer onto the slab and lifted it off in several ways, and DFT relaxed only the highest point of the lowest one or two, with the height of its centre held and springs that keep its bonds from stretching far, which can raise it. A point whose layer then moved by over 0.8 Å is passed over, so the easiest way in may be lower. It lay 1.8 Å from the slab, and at -1.87 eV against the free molecule in rev-vdW-DF2. So no clear barrier over the gas was seen, but the potential may hide one further in. In rev-vdW-DF2 it takes 0.7 eV/Å to hold it there, so it's on a steep slope, and the top lies elsewhere. The layer moved by up to 0.7 Å in that relaxation, so a point further in may lie higher.", "rates": {"about": "By transition-state theory, at kT/h over the highest in free energy of the top and the two sides, with no tunnelling, diffusion or count of equivalent paths. Where two fragments meet, a constant is per site, and is to be multiplied by both coverages. The adsorbate's atoms vibrate harmonically on a rigid slab, with imaginary modes and those under 50 cm⁻¹ raised to that, which understates the entropy of what is loosely bound. They leave out the layer's own vibrations and the entropy of its arrangements. The products apart have no energy here, so no rise to them is counted.", "°C": [200, 300, 400], "forward": {"rev-vdW-DF2_zero_point_change_to_the_top_eV": -0.01, "rev-vdW-DF2_prefactor_over_the_top_at_300_°C_per_s": "2.2e+12", "log10_rate_constant_per_s": {"rev-vdW-DF2": [12.4, 12.4, 12.4], "r²SCAN+rVV10": [12.3, 12.3, 12.3], "optB88-vdW": [12.4, 12.4, 12.4], "RPBE": [12.4, 12.4, 12.4], "range": [0.1, 0.1, 0.1], "range_without_RPBE": [0.1, 0.1, 0.1]}}, "from_the_gas": {"about": "Of an ideal gas that is trapped at every collision, and then either leaves or takes this step, on 15 sites a nm². It assumes a free way to where the path begins, which may be a ready hole in the layer, so the real chance may be orders of magnitude lower.", "collisions_per_site_and_s_at_10_Pa": [4600.0, 4200.0, 3900.0], "log10_chance_per_collision_if_the_way_in_is_free": {"rev-vdW-DF2": [0.0, 0.0, 0.0], "r²SCAN+rVV10": [0.0, 0.0, 0.0], "optB88-vdW": [0.0, 0.0, 0.0], "RPBE": [0.0, 0.0, 0.0], "range": [0.0, 0.0, 0.0], "range_without_RPBE": [0.0, 0.0, 0.0]}}}, "in_rev-vdW-DF2": {"apart": {"IrF6*": "Ir to 1 Ir; F to 1 Al (×4)"}, "along_the_path": {"before": {"eV_against_the_top_on_the_structures_mesh": 0.0, "parting_Ir1–F5_Å": 2.29, "bonded": "Ir to 1 Ir; F to 1 Al (×4)"}, "top": {"eV_against_the_top_on_the_structures_mesh": 0.0, "parting_Ir1–F5_Å": 2.38, "bonded": "Ir to 1 Ir; F to 1 Al (×4)"}, "after": {"eV_against_the_top_on_the_structures_mesh": -1.81, "parting_Ir1–F5_Å": 4.42, "bonded": "Ir to 2 Al and 1 Ir; F to 1 Al (×4); F to 2 Al and 1 Ir"}}, "at_the_top": {"bonds_to_the_slab_Å": {"Ir1–Ir(s)": [2.68], "F2–Al(s)": [1.87], "F3–Al(s)": [1.75], "F5–Al(s)": [1.73], "F7–Al(s)": [1.86]}, "own_bonds_Å": {"Ir1–F2": 2.07, "Ir1–F3": 2.26, "Ir1–F4": 1.89, "Ir1–F6": 1.9, "Ir1–F7": 2.09}, "bader_charge_e": -2.39, "bader_charges_e": {"Ir1": 1.65, "F2": -0.74, "F3": -0.8, "F4": -0.48, "F5": -0.81, "F6": -0.47, "F7": -0.74}, "work_function_eV": {"the_layer_alone": 5.13, "with_it": 6.62}, "wavenumbers_cm-1": "16i 54 70 116 120 136 164 200 212 228 232 252 284 327 371 387 412 529 558 588 610", "to_the_nearest_spectators_Å": ["F3–H(l) 2.22", "F3–H(l) 2.42", "F5–H(l) 2.42"], "structure_Å": "Ir1 0.00 0.00 2.41; F2 -2.06 -0.09 2.25; F3 -0.59 2.07 1.72; F4 -0.01 -1.32 3.77; F5 0.81 -2.15 1.79; F6 -0.11 1.26 3.83; F7 2.08 0.09 2.32; Ir(s) 0.08 -0.03 -0.27; Al(s) -2.58 -0.10 0.45; Al(s) -0.76 2.51 0.04; Al(s) 0.92 -2.51 0.10; Al(s) 2.65 0.01 0.54; H(l) -2.74 1.96 1.18; H(l) 1.72 2.63 1.30; H(l) -1.48 -2.74 1.28"}}, "doubts": ["Some of these results are doubtful; see the notes after them."], "notes_on_the_results": {"doubts": ["In rev-vdW-DF2 1 of 6 starts of IrF6* didn't stay as they were. The lowest of those became IrF5* + F*, 1.01 eV below the given state, which may be short-lived.", "The clean face's top moves an atom of the slab by 1.42 Å, so it doesn't simply lie on the face as that was cut."]}, "run_times": ["a search for a fragment's layers with the learned potential PET-MAD (88 atoms): 1,201 s on 16 vCPUs (AMD EPYC).", "anneals by molecular dynamics, and relaxations with a learned potential, and not DFT (72 atoms): 84 s on one shared H100.", "relaxations with a learned potential, and not DFT (72 atoms): 2 s on one shared H100.", "rev-vdW-DF2 relaxation of a slab in our DFT code, 5 runs (72 atoms): 42 to 88 s each on 16 vCPUs (AMD EPYC).", "rev-vdW-DF2 single point on a slab in our DFT code, with a search for lower electronic states, 4 runs (72 to 79 atoms): 23 to 556 s each on 16 vCPUs (AMD EPYC, Intel Xeon).", "a search for a fragment's poses with the learned potential PET-MAD (71 atoms): 830 s on 16 vCPUs (AMD EPYC).", "a search for a step's saddles with the learned potential PET-MAD, 2 runs (71 to 79 atoms): 906 to 1,566 s each on 16 vCPUs (AMD EPYC, Intel Xeon).", "a search for a fragment's poses among spectators with the learned potential PET-MAD (79 atoms): 948 s on 16 vCPUs (Intel Xeon).", "rev-vdW-DF2 search for a saddle and its ends in our DFT code, with the learned potential PET-MAD choosing the steps (79 atoms): 2,172 s on 16 vCPUs (Intel Xeon).", "r²SCAN+rVV10 single point on a slab in our DFT code, with a search for lower electronic states, 2 runs (72 to 79 atoms): 98 to 123 s each on 16 vCPUs (AMD EPYC).", "optB88-vdW single point on a slab in our DFT code, with a search for lower electronic states, 2 runs (72 to 79 atoms): 41 to 124 s each on 16 vCPUs (AMD EPYC).", "RPBE single point on a slab in our DFT code, with a search for lower electronic states, 2 runs (72 to 79 atoms): 29 to 30 s each on 16 vCPUs (AMD EPYC).", "rev-vdW-DF2 force constants of an adsorbate by finite differences in our DFT code, 2 runs (79 atoms): 145 to 376 s each on 16 vCPUs (AMD EPYC, Intel Xeon)."]}